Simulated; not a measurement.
{"formula": "Sc2SbS", "space_group": "Pnma", "property": "orbital make-up of the electronic states", "method": {"name": "r²SCAN, with Löwdin's projections of the states", "program": "our DFT code", "known_error": "In our tests on 61 crystals, our DFT code and VASP agreed within 0.05 eV on a centre and 1 point on a share nine times in ten, but another choice of orbitals often changes a share by 10 to 60% of itself, and typically moves a centre by 0.1 eV, or by 0.3 for an early metal's d and 0.7 for a metal's p."}, "notes": ["Our DFT code projects the states on free atoms' orbitals, made orthogonal by Löwdin's method, and our own script averages over energy, so counts and shares are approximate.", "A shell's centre is the mean energy of the middle 80% of its filled states, over all its element's atoms, and its marks are the means around their 10% and 90% points. Its count includes its share of the bonds, so a formally empty shell has one too.", "Energies are from the Fermi level, and states are counted down to −17 eV. A shell may have gaps between its marks, so its centre is a mean and needn't be a level. Weight in a distant band can pull a mark far out, and the centre too.", "Densities of states are of both spins, and are converged to about 5%, except beside narrow peaks and in dips. Those at the Fermi level are averaged over about 0.1 eV, so beside a steep edge they take in its tail.", "The rest of the states lies in shells that aren't named, such as most elements' outer s, or in no orbital, as between the atoms. Most metals' empty p shells aren't projected on, so their neighbours' counts and shares take in part of that weight.", "The d shell of Sc is wide enough to take in part of the neighbours' states, so its weight in the filled states and at the Fermi level can be too high.", "These states are calculated without spin–orbit coupling, which would split Sb 5p."], "structure": {"cell": {"a": 6.696, "b": 3.995, "c": 13.206}, "sites": [["Sc", "4c", 0.1611, 0.25, 0.2432], ["Sc", "4c", 0.2381, 0.25, 0.5052], ["Sb", "4c", 0.0932, 0.25, 0.8586], ["S", "4c", 0.4185, 0.25, 0.1033]], "relaxed_in": "r²SCAN", "starting_structure": "a calculated one from the Open Quantum Materials Database"}, "values": {"filled_shells": {"Sc 3d": {"electrons_per_atom": 1.8, "centre_eV": -2.92, "lower_mark_eV": null, "upper_mark_eV": -0.3}, "Sb 5s": {"electrons_per_atom": 1.6, "centre_eV": -9.93, "lower_mark_eV": -10.4, "upper_mark_eV": -8.6}, "Sb 5p": {"electrons_per_atom": 4.1, "centre_eV": -2.94, "lower_mark_eV": -5.0, "upper_mark_eV": -1.9}, "S 3p": {"electrons_per_atom": 4.8, "centre_eV": -4.96, "lower_mark_eV": -5.9, "upper_mark_eV": -3.5}}, "states_at_the_fermi_level_per_eV_per_atom": 0.36, "mean_states_per_eV_per_atom_in_ranges_from_the_fermi_level": {"−1.5 to 0 eV": 0.2, "−0.3 to 0 eV": 0.39, "0 to 0.3 eV": 0.41, "0 to 1.5 eV": 0.9}, "shares_at_the_fermi_level_percent": {"Sc 3d": 87, "Sb 5p": 4, "S 3p": 2, "the rest": 7}, "states_at_the_fermi_level_per_eV_per_atom_of_its_element": {"Sc 3d": 0.62, "Sb 5s": 0.001, "Sb 5p": 0.053, "S 3p": 0.031}}, "ground_state": {"method": "r²SCAN", "program": "our DFT code", "energy_above_hull_meV_per_atom": 0, "magnetic_order": "none"}, "notes_on_the_results": {"notes": ["Part of Sc 3d lies far down, among the s bands, which pull its lower mark down to −7.8 eV, so that isn't given as a value.", "Within 1.5 eV of the Fermi level the density of states, per eV and atom and averaged over about 0.1 eV, is highest (1.45) at +1.45 eV. Within 1.5 eV of the Fermi level it is lowest (0.014) at −0.70 eV."]}, "run_times": {"this_property": ["Our DFT code, r²SCAN single point with density of states (16 atoms, 162 k-points, 850-point k-mesh for the density of states): 36 s on 16 vCPUs (AMD EPYC)."]}}